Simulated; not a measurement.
{"step": "cyclo[CCH2CH2CHCCHCH2CH]* + O* → cyclo[CCHCH2CHCCHCH2CH]* + OH*", "face": "Pt(111)", "about": "Part of a network of reactions for the thermal atomic layer deposition of Pt on itself. The slab was cut from the crystal at rev-vdW-DF2's lattice (a = 3.954 Å), and is 6.8 Å thick, with its lowest 50% of atoms held. In rev-vdW-DF2's tests of this slab with Cl, CO and an adatom, a finer k-mesh than the energies' moved an energy of adsorption by up to 0.02 eV (1.5%), a wider cell (where the site was the same) by 0.03 eV (1.7%), and more held layers by 0.04 eV (2.7%), where the percentages are of those energies' mean size.", "method": "Plane-wave PAW DFT in our DFT code. rev-vdW-DF2 made the structures and vibrations, from starts that learned potentials proposed, and r²SCAN+rVV10, optB88-vdW and RPBE are single points on those structures. optB88-vdW is close kin to rev-vdW-DF2, so their agreement shows little, and RPBE has no dispersion, so it binds large fragments too weakly. A star marks what is adsorbed. Each fragment is alone in its cell on a clean face, where a film that grows is crowded and rough. Energies are electronic, with no zero-point energy unless they say so. The slab is Pt76, with its lowest 38 atoms held, in a cell of 1.29 nm² by 25 Å, with a dipole correction. Its k-mesh is 2×2 shifted for structures and 3×3 shifted for energies, which are extrapolated from a Gaussian smearing of 0.2 eV. Each energy had a search for lower electronic states. rev-vdW-DF2's also tested for a magnet, and the other methods have spin only where it found one. Wavenumbers are with the slab held still, so by the reduced mass the stretch of a bond to one of its atoms is too low, by up to about half where that atom is much the lighter. Reactants and products are each at their lowest found, and apart, from runs that aren't among those timed here. Atoms count as bonded within 1.22 times the sum of their covalent radii plus 0.1 Å, and hollows of different stacking aren't told apart.", "search": "The learned potential PET-MAD began 18 scans and 40 guesses with the bonds half made, and refined the lowest, which it also tried at 24 other places. Another learned potential climbed from 32 copies of the lowest tops. DFT tried 4 of the lowest paths, and a lower one may exist. Moves between sites and conformers are taken to be faster than the step. One calculator jumped between all these structures, which is the likely cause of any warning on its trajectory's energy.", "known_errors": ["Against 15 barriers of small molecules on Ru, Rh, Ir and NiAl, derived from measurements (three are those of functionals that match molecular beams, one of them RPBE), the mean absolute error was 0.41 eV (46% of the mean size) in rev-vdW-DF2, 0.50 (55%) in r²SCAN+rVV10, 0.35 (39%) in optB88-vdW and 0.16 (18%) in RPBE. On average rev-vdW-DF2 put the 7 from the gas 0.56 eV (77%) too low, the 5 splittings on the surface 0.29 eV (31%) too low and the 3 recombinations 0.28 eV (22%) too high. In rev-vdW-DF2, 29 differences between them of over 0.2 eV (0.87 on average) were 58% off, and 86% had the right sign. So rev-vdW-DF2 missed our pass mark (0.2 eV and 25%, with differences under 50% off and 85% right in sign). RPBE met it. Trends between faces are barely tested. No measured case had a halogen, a precursor or a large ligand, or was on Mo or a silicide.", "A random 162 steps were searched again on PET-MAD alone, about three times as hard and from another seed. In rev-vdW-DF2 its top was over 0.1 eV lower (about 14% of a typical barrier) in 24, and that much higher in 11. Only 10 of the lower ones were converged saddles that lead to the products, and those were at most 0.5 eV lower.", "As a test of the program alone, VASP made r²SCAN+rVV10 single points on the same structures for 1099 steps of smaller fragments without spin. Its barriers differed from our DFT code's by a mean 0.004 eV (0.6% of their mean size), and by at most 0.03."], "outcome": "The top is a saddle that was converged on DFT's forces, with a negative curvature along its mode. DFT relaxations from its two sides gave the structures before and after it. Those could stop at 0.05 eV/Å, so either may be a shelf and no true minimum.", "top_above_the_reactants_eV": {"rev-vdW-DF2": 1.4, "r²SCAN+rVV10": 1.56, "optB88-vdW": 1.44, "RPBE": 1.44, "range": "0.16 eV, 11% of their mean size (0.16 eV without RPBE)"}, "reaction_energy_eV": {"rev-vdW-DF2": -0.04, "r²SCAN+rVV10": -0.02, "optB88-vdW": 0.02, "RPBE": -0.01, "range": "0.06 eV, of values near zero (0.06 eV without RPBE)", "signs": "too near zero to tell"}, "rates": {"about": "By transition-state theory, at kT/h over the highest in free energy of the top and the two sides, with no tunnelling, diffusion or count of equivalent paths. Where two fragments meet, a constant is per site, and is to be multiplied by both coverages. The adsorbate's atoms vibrate harmonically on a rigid slab, with imaginary modes and those under 50 cm⁻¹ raised to that, which understates the entropy of what is loosely bound.", "°C": [200, 300, 400], "forward": {"rev-vdW-DF2_zero_point_change_to_the_top_eV": -0.17, "rev-vdW-DF2_prefactor_over_the_top_at_300_°C_per_s": "1.2e+13", "log10_rate_constant_per_s": {"rev-vdW-DF2": [-0.1, 2.3, 3.9], "r²SCAN+rVV10": [-1.8, 0.9, 2.7], "optB88-vdW": [-0.5, 1.9, 3.6], "RPBE": [-0.5, 2.0, 3.7], "range": [1.7, 1.4, 1.2], "range_without_RPBE": [1.7, 1.4, 1.2]}}, "backward": {"rev-vdW-DF2_zero_point_change_to_the_top_eV": -0.15, "rev-vdW-DF2_prefactor_over_the_top_at_300_°C_per_s": "8.3e+12", "log10_rate_constant_per_s": {"rev-vdW-DF2": [-0.9, 1.5, 3.2], "r²SCAN+rVV10": [-2.5, 0.3, 2.2], "optB88-vdW": [-0.7, 1.7, 3.4], "RPBE": [-1.0, 1.5, 3.2], "range": [1.8, 1.4, 1.2], "range_without_RPBE": [1.8, 1.4, 1.2]}}}, "in_rev-vdW-DF2": {"apart": {"cyclo[CCH2CH2CHCCHCH2CH]*": "C to 2 Pt (×2); C to 1 Pt (×3)", "O*": "O to 3 Pt", "cyclo[CCHCH2CHCCHCH2CH]*": "C to 2 Pt (×2); C to 1 Pt (×4)", "OH*": "O to 2 Pt"}, "along_the_path": {"before": {"eV_against_the_top_on_the_structures_mesh": -0.81, "parting_C10–H12_Å": 1.1, "forming_H12–O18_Å": 2.16, "bonded": "C to 2 Pt (×2); C to 1 Pt (×3); O to 3 Pt"}, "top": {"eV_against_the_top_on_the_structures_mesh": 0.0, "parting_C10–H12_Å": 1.41, "forming_H12–O18_Å": 1.18, "bonded": "C to 2 Pt (×2); C to 1 Pt (×3); O to 2 Pt"}, "after": {"eV_against_the_top_on_the_structures_mesh": -0.25, "parting_C10–H12_Å": 2.28, "forming_H12–O18_Å": 0.99, "bonded": "C to 2 Pt; C to 1 Pt (×4); O to 2 Pt"}}, "at_the_top": {"bonds_to_the_slab_Å": {"C1–Pt(s)": [2.04, 2.1], "C2–Pt(s)": [2.13], "C7–Pt(s)": [2.09], "C9–Pt(s)": [2.09, 2.13], "C16–Pt(s)": [2.17], "O18–Pt(s)": [2.08, 2.08]}, "own_bonds_Å": {"C1–C2": 1.5, "C2–C4": 1.53, "C4–C7": 1.53, "C7–C9": 1.49, "C9–C10": 1.44, "C10–C13": 1.54, "C1–C16": 1.49, "C13–C16": 1.54, "H12–O18": 1.18}, "bader_charge_e": -0.52, "bader_charges_e": {"C1": -0.15, "C2": -0.02, "C4": 0.05, "C7": -0.03, "C9": -0.14, "C10": -0.12, "C13": 0.04, "C16": -0.02, "O18": -0.8}, "work_function_eV": {"clean": 5.95, "with_it": 4.79}, "d_band_centre_of_the_bonded_atoms_when_clean_eV": -2.18, "largest_move_of_a_slab_atom_Å": 0.29, "wavenumbers_cm-1": "1228i 165 186 196 221 267 296 307 363 387 408 424 449 457 509 527 569 616 674 691 768 791 827 840 870 897 939 941 979 985 995 1045 1129 1136 1150 1153 1177 1184 1190 1250 1273 1294 1302 1337 1395 1401 2841 2871 2938 2942 2944 2948 2952 2981", "structure_Å": "C1 0.00 0.00 1.54; C2 -0.78 1.17 2.04; H3 -1.68 0.86 2.59; C4 -0.06 2.32 2.74; H5 0.28 1.97 3.74; H6 -0.78 3.14 2.91; C7 1.17 2.87 2.00; H8 1.65 3.68 2.57; C9 2.11 1.77 1.63; C10 2.68 0.94 2.67; H11 2.87 1.51 3.59; H12 3.99 0.72 2.17; C13 2.11 -0.46 2.97; H14 2.91 -1.23 3.00; H15 1.72 -0.41 4.01; C16 0.95 -0.99 2.12; H17 0.45 -1.82 2.64; O18 4.90 0.28 1.57; Pt(s) 1.24 0.76 0.03; Pt(s) -1.07 -0.93 0.06; Pt(s) -1.47 1.87 0.14; Pt(s) 0.77 3.59 0.09; Pt(s) 3.37 2.50 0.08; Pt(s) 1.49 -2.01 0.29; Pt(s) 3.84 -0.54 -0.02; Pt(s) 5.97 1.30 0.11"}}, "run_times": ["a search for a fragment's poses with the learned potential PET-MAD (93 atoms): 700 s on 16 vCPUs (Intel Xeon).", "a search for a step's saddles with the learned potential PET-MAD (94 atoms): 2,192 s on 16 vCPUs (Intel Xeon).", "rev-vdW-DF2 search for a saddle and its ends in our DFT code, with the learned potential PET-MAD choosing the steps, 2 runs (94 atoms): 782 to 1,265 s each on 16 vCPUs (AMD EPYC, Intel Xeon).", "rev-vdW-DF2 relaxation of a slab in our DFT code (76 atoms): 85 s on 16 vCPUs (Intel Xeon).", "rev-vdW-DF2 single point on a slab in our DFT code, with a search for lower electronic states, 3 runs (76 to 94 atoms): 26 to 580 s each on 16 vCPUs (AMD EPYC).", "r²SCAN+rVV10 single point on a slab in our DFT code, with a search for lower electronic states, 2 runs (76 to 94 atoms): 201 to 481 s each on 16 vCPUs (AMD EPYC, Intel Xeon).", "optB88-vdW single point on a slab in our DFT code, with a search for lower electronic states, 2 runs (76 to 94 atoms): 106 to 262 s each on 16 vCPUs (AMD EPYC, Intel Xeon).", "RPBE single point on a slab in our DFT code, with a search for lower electronic states, 2 runs (76 to 94 atoms): 81 to 88 s each on 16 vCPUs (Intel Xeon).", "searches for saddles and their ends with a learned potential, and not DFT (94 atoms): 16 s on one shared H100.", "rev-vdW-DF2 force constants of an adsorbate by finite differences in our DFT code, 3 runs (94 atoms): 1,383 to 2,217 s each on 16 vCPUs (AMD EPYC, Intel Xeon)."]}